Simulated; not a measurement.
{"formula": "Pb4Zr3TiO12", "space_group": "I4mm", "property": "core-level binding energy in X-ray photoemission", "of": {"line": "Ti 2p3/2"}, "method": {"name": "HSE06 without the valence electrons' spin–orbit coupling, with a core electron taken out of one atom in a supercell of 80 atoms, and the valence electrons relaxed (ΔSCF)", "program": "dft", "known_error": "In our tests without moments, this calculation in HSE06 missed 25 measured lines of B to Ti by 0.45 eV on average, mostly on the low side."}, "notes": ["The hole leaves the supercell charged. The DFT code adds 0.35 eV for its periodic images, with the electrons' permittivity of 5.5 to 5.8 that it gives in r²SCAN.", "Counted from the valence band's top, an energy tells as much of that top as of the atom's charge, and a spectrum that is counted from the Fermi level would lie higher.", "The energies are the calculation's own, with no measured line to set their scale. In the supercell, the DFT code's search for a lower state of the electrons was off. Satellites, vibrations and surfaces are left out.", "The remaining notes are on the crystal's structure and ground state.", "The gap in r²SCAN is typically 20 to 30% too narrow, by our tests.", "With spin–orbit coupling a gap in r²SCAN is usually too narrow, so it needn't be nearer the real one than the gap without."], "values": {"binding_energy_from_the_valence_band_top_eV": 455.7, "counted_from": "the valence band's top"}, "structure": {"cell": {"a": 8.148, "c": 8.56}, "sites": [["Pb", "8c", 0.2385, 0.2385, 0], ["Zr", "2a", 0, 0, 0.2901], ["Zr", "4b", 0, 0.5, 0.2836], ["Ti", "2a", 0, 0, 0.774], ["O", "2a", 0, 0, 0.0598], ["O", "2a", 0, 0, 0.57], ["O", "4b", 0, 0.5, 0.0535], ["O", "8d", 0.2405, 0, 0.8204], ["O", "8d", 0.2511, 0, 0.3276]], "relaxed_in": "r²SCAN", "starting_structure": "an ordered model of a disordered alloy, made by putting other elements into a structure from the Materials Project or the Crystallography Open Database and relaxing it with the learned potential PET-OMat"}, "ground_state": {"method": "r²SCAN", "program": "dft", "energy_above_hull_meV_per_atom": 40, "magnetic_order": "none"}, "notes_on_the_results": {"notes": ["The same calculation in plain r²SCAN gives 458.29 eV. Part of that difference is the core's own, and alike in all of the element's crystals.", "The remaining notes are on the crystal's structure and ground state.", "Another structure of this formula, one from the Materials Project in space group Pm, lies 9 meV per atom below the crystal."]}, "run_times": {"this_property": ["HSE06 single point (20 atoms, 16 k-points): 27 s on 16 vCPUs (AMD EPYC).", "r²SCAN DFPT permittivity and Born charges with their ground state (20 atoms, 4×4×4 k-mesh, further k-points of its own for the field's response): 21 s on 16 vCPUs (AMD EPYC).", "pydefect, image-charge correction: 2 s on 4 vCPUs (AMD EPYC).", "HSE06 ΔSCF core-level binding energy from a ground state and a spin-polarised core-hole run (80 atoms, 4 k-points): 19 min on 32 vCPUs (AMD EPYC).", "r²SCAN single point (20 atoms, 16 k-points): 6 s on 4 vCPUs (AMD EPYC).", "r²SCAN ΔSCF core-level binding energy from a ground state and a spin-polarised core-hole run (80 atoms, 4 k-points): 42 s on 16 vCPUs (AMD EPYC).", "Together these used 11 vCPU-hours."]}}